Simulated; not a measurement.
{"formula": "NaZnFe2(PO4)3", "space_group": "P2_12_12_1", "property": "Bader charges", "method": {"name": "r²SCAN+U (U = 2.5 eV on Fe), with Bader's analysis of the density", "program": "our DFT code", "known_error": "In our tests on over 100 crystals, our DFT code's and VASP's mean charges of an element differed by 0.01 e in the median, and by about 0.3 e at most, in perchlorates, where our DFT code's match a calculation with all the electrons."}, "notes": ["Sites are numbered by element in the order of the structure's list, and are given only where an element's atoms differ by 0.05 e or more.", "A Bader charge is not an oxidation state: in a salt it's usually smaller, and in an alloy it also counts how the atoms share the space.", "Our own script averages the atoms' charges, and gives any maximum of the density on a bond between two like atoms of a non-metal or metalloid to those atoms.", "The remaining notes are on the crystal's structure and ground state.", "In our tests on oxides, the gap in r²SCAN with a U missed measured ones by 0.5 eV on average, and was about as often too wide as too narrow.", "r²SCAN+U can choose the wrong magnetic order, or give one to a crystal that really has none."], "values": {"mean_charges_e": {"Na": 0.91, "Zn": 1.43, "Fe": 2.01, "P": 3.89, "O": -1.5}, "charges_of_unlike_sites_e": {"Fe1": 2.05, "Fe2": 1.97, "O1": -1.49, "O2": -1.47, "O3": -1.49, "O4": -1.52, "O5": -1.54, "O6": -1.47, "O7": -1.48, "O8": -1.51, "O9": -1.52, "O10": -1.5, "O11": -1.51, "O12": -1.52}, "mean_basin_volumes_Å3": {"Na": 8.9, "Zn": 9.3, "Fe": 8.8, "P": 2.8, "O": 15.8}}, "structure": {"cell": {"a": 5.113, "b": 12.178, "c": 15.008}, "sites": [["Na", "4a", 0.0451, 0.0221, 0.2107], ["Zn", "4a", 0.0722, 0.2923, 0.7422], ["Fe", "4a", 0.0079, 0.2872, 0.1385], ["Fe", "4a", 0.2414, 0.919, 0.008], ["P", "4a", 0.0134, 0.5429, 0.6594], ["P", "4a", 0.021, 0.364, 0.9231], ["P", "4a", 0.0971, 0.2614, 0.3661], ["O", "4a", 0.0106, 0.3107, 0.014], ["O", "4a", 0.0228, 0.0084, 0.939], ["O", "4a", 0.0365, 0.8693, 0.1045], ["O", "4a", 0.0372, 0.7208, 0.2209], ["O", "4a", 0.0442, 0.9471, 0.7789], ["O", "4a", 0.0415, 0.9867, 0.5718], ["O", "4a", 0.0508, 0.175, 0.4398], ["O", "4a", 0.1143, 0.7181, 0.8508], ["O", "4a", 0.1772, 0.1385, 0.8194], ["O", "4a", 0.1773, 0.8087, 0.6418], ["O", "4a", 0.203, 0.4182, 0.1748], ["O", "4a", 0.2124, 0.6484, 0.3765]], "relaxed_in": "r²SCAN+U (U = 2.5 eV on Fe)", "starting_structure": "a measured one from the Crystallography Open Database"}, "ground_state": {"method": "r²SCAN+U", "program": "our DFT code", "energy_above_hull_meV_per_atom": 6, "magnetic_order": "ferrimagnetic"}, "run_times": {"this_property": ["Our DFT code, r²SCAN+U single point with Bader charges (76 atoms, 48 k-points, spin-polarised): 6.2 min on 16 vCPUs (Intel Xeon)."]}}